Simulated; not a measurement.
{"formula": "AgHgSeCl", "space_group": "Pbam", "property": "Bader charges", "method": {"name": "r²SCAN+rVV10, with Bader's analysis of the density", "program": "our DFT code", "known_error": "In our tests on over 100 crystals, our DFT code's and VASP's mean charges of an element differed by 0.01 e in the median, and by about 0.3 e at most, in perchlorates, where our DFT code's match a calculation with all the electrons."}, "notes": ["A Bader charge is not an oxidation state: in a salt it's usually smaller, and in an alloy it also counts how the atoms share the space.", "Our own script averages the atoms' charges, and gives any maximum of the density on a bond between two like atoms of a non-metal or metalloid to those atoms.", "The values leave out spin–orbit coupling.", "The remaining notes are on the crystal's structure and ground state.", "r²SCAN+rVV10 puts Cu's and Ag's filled d levels too high, so such a compound's gap is typically 0.6 to 1.1 eV too narrow, and can close."], "values": {"mean_charges_e": {"Ag": 0.44, "Hg": 0.54, "Se": -0.33, "Cl": -0.65}, "mean_basin_volumes_Å3": {"Ag": 22.3, "Hg": 24.6, "Se": 26.3, "Cl": 29.3}}, "structure": {"cell": {"a": 6.806, "b": 13.072, "c": 4.637}, "sites": [["Ag", "4g", 0.2189, 0.0336, 0], ["Hg", "4h", 0.1249, 0.7584, 0.5], ["Se", "4h", 0.1418, 0.111, 0.5], ["Cl", "4g", 0.1237, 0.3591, 0]], "relaxed_in": "r²SCAN+rVV10", "starting_structure": "a calculated one, made by putting other elements into a structure from the Materials Project or the Crystallography Open Database and relaxing it with the learned potential PET-OMat"}, "ground_state": {"method": "r²SCAN+rVV10", "program": "our DFT code", "energy_above_hull_meV_per_atom": 14, "magnetic_order": "none"}, "run_times": {"this_property": ["Our DFT code, r²SCAN+rVV10 single point with Bader charges (16 atoms, 96 k-points): 27 s on 16 vCPUs (Intel Xeon)."]}}